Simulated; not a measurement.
{"formula": "InSb2S4I", "space_group": "C2/m", "property": "Mössbauer parameters", "of": {"nucleus": "121Sb"}, "method": {"name": "r²SCAN+rVV10", "program": "dft", "known_error": "In our tests its isomer shifts missed 16 measured ones by 0.5 mm/s on average, and its quadrupole couplings missed 83 measured ones of various elements, three of them Sb's, by 10% in the median."}, "notes": ["The parameters are for atoms at rest. Velocities are for the γ ray of 37.13 keV. The coupling is eQVzz, for the ground level's tabulated quadrupole moment Q of −543 mb (Stone, IAEA, INDC(NDS)-0833, 2021).", "The isomer shift is against InSb, from the density at the nucleus by a straight line that is fitted to the measured shifts of 16 sites. In our tests that line put InSb itself at +0.47 mm/s, and not at zero. How well it ranks similar crystals hasn't been tested.", "Spin–orbit coupling is left out, which can move the gradients at and beside In, Sb and I. In our tests it moved some heavy elements' by next to nothing, and Bi's in Bi₂Se₃ by over half.", "The remaining notes are on the crystal's structure and ground state.", "Without spin–orbit coupling, a narrow gap in r²SCAN+rVV10 of a compound of Sb, Te, Hg or Tl can be too wide as well as too narrow.", "With spin–orbit coupling a gap in r²SCAN+rVV10 is usually too narrow, so it needn't be nearer the real one than the gap without."], "values": {"sites": {"Sb": {"isomer_shift_mm_per_s": -6.99, "quadrupole_coupling_mm_per_s": 6.37, "Vzz_1e21_V_per_m2": -14.5, "asymmetry": 0.49, "Vzz_axis": "at 44° to its shortest bond (to S)"}}}, "structure": {"cell": {"a": 12.59, "b": 3.851, "c": 9.307, "beta": 115.44}, "sites": [["In", "2a", 0, 0, 0], ["Sb", "4i", 0.217, 0, 0.7641], ["S", "4i", 0.1665, 0, 0.2903], ["S", "4i", 0.3781, 0, 0.0545], ["I", "2d", 0, 0.5, 0.5]], "relaxed_in": "r²SCAN+rVV10", "starting_structure": "a calculated one, made by putting other elements into a structure from the Materials Project or the Crystallography Open Database and relaxing it with the learned potential PET-OMat"}, "ground_state": {"method": "r²SCAN+rVV10", "program": "dft", "energy_above_hull_meV_per_atom": 35, "magnetic_order": "none"}, "notes_on_the_results": {"notes": ["By Löwdin's projections, Sb's valence shell holds 1.90 s and 2.32 p electrons, of which the p orbital along the axis of Vzz holds 0.86 electrons, and the two across it 0.73 each on average. These counts move charge from anions to cations, so they compare only between sites with like neighbours, and to about 0.03 electron. In our tests an imbalance of under 0.2 electron followed the gradient poorly. In a few test crystals an s electron was worth about −19 mm/s of shift, and a p electron +1."]}, "run_times": {"this_property": ["r²SCAN+rVV10 single point with electric field gradients (8 atoms, 225 k-points): 30 s on 4 vCPUs (Intel Xeon).", "r²SCAN+rVV10 single point (8 atoms, 225 k-points): 41 s on 4 vCPUs (Intel Xeon).", "Together these used 4.7 vCPU-minutes."]}}